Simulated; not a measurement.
{"formula": "LaBi3Se6", "space_group": "P2_1/m", "property": "point defect", "of": {"defect": "Bi on Se's site", "site": ["Se", "2e", 0.5723, 0.25, 0.3958]}, "method": {"name": "r²SCAN+rVV10 supercell at one k-point, searched from several starting structures in PBEsol, corrected for its size, and set against HSE06's band edges", "program": "VASP 6.6.1, with our DFT code for the band edges and the permittivity, and pydefect 0.10.1 for the correction"}, "notes": ["Only the nearest neighbours are listed, so longer bonds may be left out.", "The remaining notes are on the crystal's structure and ground state.", "Without spin–orbit coupling, the gap in r²SCAN+rVV10 of a compound of Pb, Bi or Po can be far wider than the real one, as it is in PbTe and Bi₂Te₃.", "With spin–orbit coupling a gap in r²SCAN+rVV10 is usually too narrow, so it needn't be nearer the real one than the gap without."], "caution": "Some of these results are doubtful; see the notes after them.", "structure": {"cell": {"a": 12.213, "b": 4.164, "c": 12.117, "beta": 108.36}, "sites": [["La", "2e", 0.1918, 0.25, 0.0419], ["Bi", "2e", 0.3385, 0.25, 0.4434], ["Bi", "2e", 0.5978, 0.25, 0.1505], ["Bi", "2e", 0.9711, 0.25, 0.6905], ["Se", "2e", 0.1193, 0.25, 0.4758], ["Se", "2e", 0.2439, 0.25, 0.8015], ["Se", "2e", 0.5723, 0.25, 0.3958], ["Se", "2e", 0.6065, 0.25, 0.9229], ["Se", "2e", 0.7701, 0.25, 0.7508], ["Se", "2e", 0.9669, 0.25, 0.1111]], "relaxed_in": "r²SCAN+rVV10", "starting_structure": "a calculated one from the Alexandria database"}, "values": {"host_band_gap_eV": 1.57, "stable_charges": [1, 0, -1], "further_charges_may_be_stable": true, "transition_levels": [{"charges": "+1/0", "above_valence_band_eV": null, "below_conduction_band_eV": null}, {"charges": "0/-1", "above_valence_band_eV": 0.41, "below_conduction_band_eV": 1.17}], "formation_energy_with_fermi_level_at_valence_band_top_eV": {"+1": 1.23, "0": 1.25, "-1": 1.66}, "formation_energy_with_fermi_level_in_mid_gap_eV": 0.88, "growth_for_these_energies": {"favours_the_defect": "most", "chemical_potentials_from_elements_at_0_K_eV": {"Bi": 0.0, "Se": -0.73}, "in_equilibrium_with": ["elemental Bi", "solid Bi₂Se₃ from the Materials Project"]}, "opposite_growth": {"chemical_potentials_from_elements_at_0_K_eV": {"Bi": -0.32, "Se": -0.52}, "in_equilibrium_with": ["solid Bi₂Se₃ from the Materials Project", "solid La₂Se₃ (structure by analogy)", "solid La₁₀Se₁₉ from the Materials Project"], "adds_to_formation_energy_eV": 0.54}, "unpaired_electrons": {"+1": 0, "0": 1, "-1": 0}, "capture_of_a_carrier": {"charge_before": 0, "captures": "electron", "zero_phonon_line_eV": 1.17, "relaxation_energy_eV": 0.25, "mean_phonon_energy_meV": 15, "huang_rhys_factor": 16.5, "classical_barrier_to_nonradiative_capture_eV": 0.85, "emission_peak_if_radiative_eV": 0.92, "emission_width_at_300_K_eV": 0.27}}, "ground_state": {"method": "r²SCAN+rVV10", "program": "our DFT code", "energy_above_hull_meV_per_atom": 3, "magnetic_order": "none"}, "notes_on_the_results": {"notes": ["Charges from +1 to −1 were calculated, in a supercell of 60 atoms whose images lie 12.1 Å apart. There, at one mean-value k-point, away from Γ, VASP relaxed eleven defect structures with PBEsol, and then, with r²SCAN+rVV10, the best at each charge that the defect held. A relaxation stops, often at its first step in the second functional, once it is predicted to gain under 4 meV more in the first or 8 meV in the second, and that gain is counted. One that runs out of steps may have up to 50 meV left. The size correction (after Kumagai and Oba) uses a static permittivity of 24 to 43 by axis. Of three sites it is on the one that is lowest at a charge of −1, by 0.55 and 1.16 eV in PBEsol. Its other charges were started only there, and on another site its levels may differ. Of the six sites that Se has, only three were calculated.", "Aligned by the mean electrostatic potential, HSE06's valence-band top lies 0.18 eV below r²SCAN+rVV10's, and its conduction-band bottom 0.10 eV above r²SCAN+rVV10's, whose gap is 1.29 eV with the supercell's settings. These values leave out spin–orbit coupling, which narrows the ground state's gap by 0.72 eV. Unless it is said below, a deep level stays put while those edges move, so its depth changes by that edge's shift.", "It isn't clear whether one of its orbitals shifts with a band edge from r²SCAN to HSE06, which leaves its donor level unsettled.", "At a charge of −1, it has 4 Bi at 3.01 to 3.11 Å, where Se had 4 Bi at 2.83 to 3.09 Å, and lies 0.3 Å off the site. At a charge of 0, with one unpaired electron and 49% of the atoms' spin on one Bi, it has 4 Bi at 3.04 to 3.22 Å, where Se had 4 Bi at 2.83 to 3.09 Å, and lies 0.3 Å off the site. At a charge of +1, it has 1 Se at 2.92 Å and 4 Bi at 3.02 to 3.41 Å, where Se had 4 Bi at 2.83 to 3.09 Å, and lies 0.6 Å off the site.", "These energies put the crystal 3 meV per atom above its competing phases of other formulas, which is within the functional's error, so it is taken as level with them, which narrows the chemical potentials' range or fixes them.", "At a charge of 0 the defect can capture an electron from the conduction-band bottom, which frees 1.17 eV. The atoms then move, by 3.5 amu^½ Å in mass-weighted distance, and give 0.25 eV to phonons, so the emission peaks at 0.92 eV. Of that relaxation, 0.09 eV is the correction for the cell's size, mostly for the ions' polarisation beyond it. The motion and its forces are only those within the cell. By the forces that set off that motion, the phonons' mean energy is 15 meV, and so the Huang–Rhys factor is 16. That makes the band 0.14 eV wide at half its height in the cold, and 0.27 eV at 300 K. The two states' parabolas cross 0.85 eV up, which is the classical barrier to capture without light. Any error in HSE06's gap passes into these energies. Stiff modes rule the phonons' mean energy, so the Huang–Rhys factor is a lower bound. In our tests in GaN, this method's emission peaks were 0.15 to 0.9 eV too low.", "These numbers aren't settled, and are only for information. Counted from the valence-band top, the runs put the level (+1/0) at 0.03 eV.", "The remaining notes are on the crystal's structure and ground state.", "The ground state's band edges weren't searched for again with spin–orbit coupling, so its gap with that may be too wide."], "on_the_method": {"known_error": "This sort of defect wasn't checked systematically, but donors' levels deeper than 0.1 eV were 0.4 eV from measured ones on average, and anion vacancies' 0.6 eV; formation energies were 0.5 eV off for Schottky and Frenkel pairs, nearly all in halides, and a like calculation of neutral oxygen vacancies was 0.8 eV off."}}, "run_times": {"this_property": ["Our DFT code, r²SCAN single point (20 atoms, 18 k-points): 16 s on 4 vCPUs (AMD EPYC).", "Our DFT code, r²SCAN single point (20 atoms, 81 k-points): 19 s on 16 vCPUs (Intel Xeon).", "Our DFT code, r²SCAN single point with band energies, 2 runs (20 atoms, 18 k-points): 16 s (bands at 34 k-points) and 33 s (bands at 67 k-points) on 16 vCPUs (AMD EPYC).", "Our DFT code, r²SCAN single point with band energies, 2 runs (20 atoms): 26 s (18 k-points, bands at 11 k-points) and 33 s (36 k-points, bands at 4 k-points) on 4 vCPUs (AMD EPYC).", "Our DFT code, HSE06 single point with band energies (20 atoms, 36 k-points, bands at 4 k-points): 94 min on 32 vCPUs (AMD EPYC).", "Our DFT code, r²SCAN DFPT Γ-point phonons, permittivity and Born charges with their ground state (20 atoms, 48 k-points, further k-points of its own for the field's response): 6.4 min on 16 vCPUs (AMD EPYC).", "pydefect, finite-size charge corrections, 17 runs: 2 to 3 s each on 4 vCPUs (AMD EPYC), summing to 35 s.", "Its runs, timed or not, include those on the perfect crystal, and any on an element, but not those behind its hull of competing phases."]}}